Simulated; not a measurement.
{"reaction": "SiH2(NEt2)2 + HF → SiH2F(NEt2) + HNEt2", "what": "Exchange of NEt2 in bis(diethylamino)silane (BDEAS) with HF, in the gas", "ligands": {"NEt2": "diethylamido"}, "about": "Each species is calculated as one uncharged molecule in vacuum, in its lowest form found, whatever its form in a real solid, liquid or vapour. Molecules are chosen to fill series, and some have never been made.", "series": ["Exchange of X in SiH2X2 with HF, in the gas", "Exchange of NEt2 in SiH2(NEt2)2 with a co-reactant, in the gas"], "method": {"program": "The DFT code, in Gaussian basis sets, with all electrons and scalar relativity (X2C).", "structures": "Shapes, conformers and spins were searched with the learned potential OrbMol-v2. The lowest few of each spin were then relaxed in PBE0-D3(BJ), which also gave the harmonic vibrations. That used x2c-TZVPPall on C and H, and the energies' basis on other atoms.", "energies": "Single points on those structures, each with a search for lower electronic states, in x2c-TZVPPall (quadruple zeta from K on) with added diffuse functions, and with no counterpoise correction. Open shells are unrestricted, and so is a singlet where that lowers it. Each species has the spin that is lowest in ωB97M-V, which is the main method. ωB97M(2) is a double hybrid.", "CCSD(T)": "On restricted Hartree–Fock orbitals, in x2c-TZVPPall, plus MP2's change on going to x2c-QZVPPall with added diffuse functions. Hf to Hg instead have cc-pwCVTZ-PP and cc-pwCVQZ-PP, with core potentials. The valence is correlated, with any shells just under it, and the rest is frozen. It isn't extrapolated to a complete basis.", "thermal_terms": "An ideal gas at 1 bar, of rigid rotors with PBE0-D3(BJ)'s unscaled harmonic vibrations. The entropy of modes under about 100 cm⁻¹ is damped by Grimme's formula. Only one conformer counts, so entropies and free energies of floppy molecules are rough. All the methods share these terms, and the spin–orbit shift.", "charges_and_bond_orders": "Intrinsic charges and spin populations come from the DFT code's own form of intrinsic atomic orbitals, and bond orders are Wiberg–Mayer indices in similar orbitals.", "spin_orbit_coupling": "Only degenerate radicals' first-order lowering is counted, from their PBE0 orbitals, or for a free atom from the DFT code's built-in PBE atom."}, "check_against_measurements": "This reaction counts as unchecked, as the check had too few cases like it. On 30 measured exchange enthalpies (nearly all the mean, per ligand, of replacing all of a centre's halides, methyls or hydrides with HF or water), ωB97M-V is off by a mean of 5 kJ/mol (11%), and passes the marks that were set beforehand.", "check_of_the_search": "Of 139 random reactions that were searched again, with 2.5 times the effort and other random starts, 0 of 263 species and 2 of 32 saddles came out over 4 kJ/mol lower. The largest fall in a barrier was 41 kJ/mol (13%). The reaction enthalpies moved by a mean of 0.1 kJ/mol (0.04%). That leaves out 1 whose repeat hadn't ended.", "products_less_reactants": {"enthalpy_at_298_K_kJ_per_mol": {"ωB97M-V": -87.8, "PBE0-D3(BJ)": -82.6, "r²SCAN-D4": -93.1, "ωB97M(2)": -88.2, "CCSD(T)": -87.0}, "agreement": "The 5 values agree on its sign. They span 10 kJ/mol, or 12% of ωB97M-V's.", "its_parts_kJ_per_mol": {"ωB97M-V electronic energy": -92.9, "spin–orbit shift": 0.0, "PBE0-D3(BJ) zero-point energy": 9.8, "heating to 298 K": -4.8}, "PBE0-D3(BJ)_entropy_at_298_K_J_per_mol_K": 39, "ωB97M-V_Gibbs_energy_at_1_bar_kJ_per_mol": {"298 K": -100, "500 K": -109, "700 K": -118}, "D3(BJ)_dispersion's_part_of_PBE0's_value_kJ_per_mol": 18.4}, "barrier": {"path": "One step, in the reactant's spin, in which one molecule of the co-reactant binds to the centre, and passes a hydrogen to the leaving ligand's donor atom. No other mechanism was searched, and one may be faster. Any complex of the two reactants isn't calculated here. Where a Lewis acid meets a base such as NH3 or H2O, the barrier from their complex can be higher by 100 kJ/mol or more.", "search": "This one came from another search with that potential, and was refined in PBE0-D3(BJ). It wasn't followed downhill in this run.", "check_against_measurements": "This kind of step is unchecked, as the check had no such case. A check on 9 measured activation energies (of β-hydride elimination from alkyls of B, Al and Ga, and of the decay of SiH4, Si2H6 and GeH4) missed its marks, as only 5 gave a saddle in PBE0. With ωB97M-V added for such saddles, 9 of the same cases give one, and ωB97M-V is off by a mean of 10 kJ/mol (6.3%), and most on Si2H6, whose saddle lies under its products. Its changes between like molecules are 83% off, and too few are clear for a verdict.", "notes": ["The saddle lies below the separate reactants, which first bind to each other."], "from_the_separate_reactants_to_the_saddle_without_tunnelling": {"enthalpy_at_298_K_kJ_per_mol": {"ωB97M-V": -3.1, "PBE0-D3(BJ)": -2.6, "r²SCAN-D4": -12.6, "ωB97M(2)": -0.7, "CCSD(T)": 5.0}, "agreement": "The 5 values disagree on its sign. They span 18 kJ/mol.", "its_parts_kJ_per_mol": {"ωB97M-V electronic energy": -5.5, "spin–orbit shift": 0.0, "PBE0-D3(BJ) zero-point energy": 9.6, "heating to 298 K": -7.2}, "PBE0-D3(BJ)_entropy_at_298_K_J_per_mol_K": -167, "ωB97M-V_Gibbs_energy_at_1_bar_kJ_per_mol": {"298 K": 47, "500 K": 80, "700 K": 113}, "D3(BJ)_dispersion's_part_of_PBE0's_value_kJ_per_mol": -8.5}, "saddle_in_PBE0-D3(BJ)": {"imaginary_wavenumber_cm⁻¹": 321, "breaking": [{"bond": "F–H", "length_Å": 1.293, "order": 0.26}, {"bond": "Si–N", "length_Å": 1.857, "order": 0.6}], "forming": [{"bond": "N–H", "length_Å": 1.141, "order": 0.57}, {"bond": "Si–F", "length_Å": 2.356, "order": 0.12}], "moving_hydrogen's_intrinsic_charge_e": 0.36, "centre's_intrinsic_charge_e": 1.04, "atoms_Å": "Si 0.000 0.000 0.000; H 0.369 0.117 -1.422; H 0.863 0.976 0.740; C -3.489 -1.146 0.749; C -2.809 -0.033 -0.029; N -1.551 0.399 0.564; C -1.698 1.328 1.675; C -1.928 2.766 1.241; H -2.877 -2.046 0.706; H -3.651 -0.872 1.795; H -4.465 -1.376 0.314; H -2.618 -0.379 -1.042; H -3.474 0.835 -0.099; H -2.528 0.993 2.307; H -0.806 1.285 2.304; H -2.805 2.851 0.596; H -1.064 3.137 0.686; H -2.085 3.414 2.107; C 2.582 -3.234 0.344; C 2.113 -1.802 0.189; N 0.718 -1.602 0.604; C 0.401 -1.954 1.998; C 1.235 -1.228 3.033; H 1.921 -3.918 -0.191; H 2.625 -3.543 1.389; H 3.585 -3.339 -0.071; H 2.760 -1.118 0.745; H 2.169 -1.509 -0.861; H -0.657 -1.728 2.136; H 0.510 -3.035 2.114; H 2.289 -1.503 2.978; H 1.161 -0.146 2.918; H 0.881 -1.487 4.032; F -0.962 -1.919 -0.973; H -0.011 -2.103 -0.116"}}, "rates": {"method": "Transition-state theory for this one path, with no tunnelling or recrossing, for a free precursor molecule in 100 Pa of the co-reactant. It's capped where the step or its reverse would outrun the collisions of hard spheres 5 Å across. Where the two bind by over about 90 kJ/mol, most of the precursor can be held as their complex, and reacts more slowly than this. It's the forward rate alone, in the high-pressure limit, so a small molecule at a reactor's pressure can be far slower, and a surface far faster. The rates aren't checked against measurements, and an error of 10 kJ/mol changes one 8-fold at 300 °C. The methods share their entropies, whose error can be tenfold too, and isn't in the spread.", "200 °C": {"log10_of_the_rate_per_s": {"ωB97M-V": 1.7, "PBE0-D3(BJ)": 1.6, "r²SCAN-D4": 2.7, "ωB97M(2)": 1.4, "CCSD(T)": 0.8}, "spread_across_methods_in_powers_of_ten": 1.9, "in_ωB97M-V": {"set_by": "the saddle", "ΔH_kJ_per_mol": -5, "log10_of_the_prefactor_of_exp(−ΔH/RT)_per_s": 1.1}}, "300 °C": {"log10_of_the_rate_per_s": {"ωB97M-V": 1.7, "PBE0-D3(BJ)": 1.6, "r²SCAN-D4": 2.5, "ωB97M(2)": 1.5, "CCSD(T)": 0.9}, "spread_across_methods_in_powers_of_ten": 1.6, "in_ωB97M-V": {"set_by": "the saddle", "ΔH_kJ_per_mol": -5, "log10_of_the_prefactor_of_exp(−ΔH/RT)_per_s": 1.2}}, "400 °C": {"log10_of_the_rate_per_s": {"ωB97M-V": 1.7, "PBE0-D3(BJ)": 1.7, "r²SCAN-D4": 2.4, "ωB97M(2)": 1.5, "CCSD(T)": 1.1}, "spread_across_methods_in_powers_of_ten": 1.4, "in_ωB97M-V": {"set_by": "the saddle", "ΔH_kJ_per_mol": -6, "log10_of_the_prefactor_of_exp(−ΔH/RT)_per_s": 1.2}}}, "species": [{"species": "SiH2(NEt2)2", "name": "bis(diethylamino)silane (BDEAS)", "formula": "C8H22N2Si", "spin": "singlet", "starts_relaxed": {"by the learned potential": 52, "by DFT, until clearly higher": 2}, "in_PBE0-D3(BJ)": {"bonds_to_the_centre": [{"ligand": "H", "count": 2, "distances_Å": {"Si–H": 1.49}, "bond_order": 0.89, "relaxed_force_constant_N_per_m": 271, "ligand's_intrinsic_charge_e": -0.17}, {"ligand": "NEt2", "count": 2, "distances_Å": {"Si–N": 1.713}, "bond_order": 0.87, "relaxed_force_constant_N_per_m": 434, "ligand's_intrinsic_charge_e": -0.34}], "angles_degrees": {"H–Si–H": [111], "H–Si–N": [103, 113], "N–Si–N": [114]}, "centre's_charge_e": {"intrinsic": 1.03, "Bader": 2.95}, "dipole_moment_D": 1.05, "highest_filled_level_eV": -6.03, "orbital_gap_eV": 5.82, "zero_point_energy_kJ_per_mol": 778.3, "entropy_at_298_K_J_per_mol_K": 522, "strongest_harmonic_infrared_bands_[cm⁻¹,km/mol]": [[910, 231], [1062, 138], [1230, 157], [2179, 277], [3122, 179]], "atoms_Å": "Si 0.000 0.000 0.000; H 0.528 0.168 -1.383; H 0.442 1.119 0.882; C -3.096 -1.973 0.169; C -2.506 -0.857 -0.678; N -1.709 0.091 0.076; C -2.436 1.086 0.834; C -3.022 2.205 -0.013; H -2.301 -2.560 0.630; H -3.730 -1.576 0.965; H -3.709 -2.641 -0.441; H -1.877 -1.298 -1.458; H -3.308 -0.331 -1.210; H -3.237 0.604 1.408; H -1.754 1.517 1.572; H -3.709 1.821 -0.769; H -2.229 2.751 -0.527; H -3.578 2.910 0.610; C 0.701 -3.621 -0.845; C 1.429 -2.373 -0.369; N 0.629 -1.520 0.482; C 0.399 -1.985 1.835; C 1.604 -1.835 2.751; H -0.181 -3.351 -1.429; H 0.372 -4.241 -0.009; H 1.353 -4.233 -1.472; H 2.353 -2.665 0.146; H 1.744 -1.790 -1.237; H -0.444 -1.424 2.251; H 0.073 -3.033 1.825; H 2.460 -2.403 2.383; H 1.902 -0.787 2.821; H 1.374 -2.196 3.756"}}, {"species": "HF", "name": "hydrogen fluoride", "formula": "HF", "smiles": "F", "spin": "singlet"}, {"species": "SiH2F(NEt2)", "name": "(diethylamino)fluorosilane", "formula": "C4H12FNSi", "spin": "singlet", "starts_relaxed": {"by the learned potential": 36, "by DFT, until clearly higher": 3}, "in_PBE0-D3(BJ)": {"bonds_to_the_centre": [{"ligand": "H", "count": 2, "distances_Å": {"Si–H": 1.48}, "bond_order": 0.91, "relaxed_force_constant_N_per_m": 289, "ligand's_intrinsic_charge_e": -0.16}, {"ligand": "F", "count": 1, "distances_Å": {"Si–F": 1.609}, "bond_order": 0.61, "relaxed_force_constant_N_per_m": 478, "ligand's_intrinsic_charge_e": -0.58}, {"ligand": "NEt2", "count": 1, "distances_Å": {"Si–N": 1.694}, "bond_order": 0.95, "relaxed_force_constant_N_per_m": 479, "ligand's_intrinsic_charge_e": -0.31}], "angles_degrees": {"F–Si–H": [105], "F–Si–N": [115], "H–Si–H": [115], "H–Si–N": [109]}, "centre's_charge_e": {"intrinsic": 1.22, "Bader": 3.0}, "dipole_moment_D": 2.21, "highest_filled_level_eV": -6.85, "orbital_gap_eV": 6.62, "zero_point_energy_kJ_per_mol": 420.5, "entropy_at_298_K_J_per_mol_K": 402, "strongest_harmonic_infrared_bands_[cm⁻¹,km/mol]": [[919, 151], [934, 114], [1226, 104], [2247, 216], [3129, 108]], "atoms_Å": "Si 0.000 0.000 0.000; H -0.098 -0.129 -1.471; H 1.151 0.803 0.470; F -1.307 0.830 0.438; C 1.778 -2.808 2.027; C 0.684 -1.756 1.994; N 0.112 -1.550 0.673; C -0.604 -2.672 0.088; C -1.873 -3.061 0.827; H 1.398 -3.799 1.771; H 2.574 -2.558 1.325; H 2.207 -2.872 3.029; H 1.098 -0.801 2.330; H -0.098 -2.015 2.719; H 0.063 -3.538 0.019; H -0.853 -2.406 -0.943; H -2.562 -2.216 0.884; H -1.663 -3.394 1.845; H -2.376 -3.881 0.312"}}, {"species": "HNEt2", "name": "diethylamine", "formula": "C4H11N", "smiles": "CCNCC", "spin": "singlet"}], "run_times": ["search over shapes, conformers and spins, with the learned potential OrbMol-v2, 4 runs (2 to 33 atoms): 10 to 227 s each on 4 vCPUs (AMD EPYC, Intel Xeon).", "PBE0-D3(BJ) relaxations and vibrations, in the DFT code (33 atoms): 89 s on 16 vCPUs (AMD EPYC).", "single points in four functionals, with PBE0's charges and bond orders, in the DFT code, 2 runs (33 to 35 atoms): 88 to 111 s each on 16 vCPUs (AMD EPYC).", "PBE0-D3(BJ) relaxations and vibrations, in the DFT code, 2 runs (2 to 16 atoms): 4 to 40 s each on 4 vCPUs (AMD EPYC).", "single points in four functionals, with PBE0's charges and bond orders, in the DFT code, 2 runs (2 to 16 atoms): 9 to 66 s each on 4 vCPUs (AMD EPYC).", "PBE0-D3(BJ) relaxations and vibrations, in the DFT code (19 atoms): 58 s on 8 vCPUs (AMD EPYC).", "single points in four functionals, with PBE0's charges and bond orders, in the DFT code (19 atoms): 52 s on 8 vCPUs (AMD EPYC).", "CCSD(T) in a triple-zeta basis, and MP2 in a quadruple-zeta one, in the DFT code, 2 runs (33 to 35 atoms): 51 to 71 s each on one H200.", "CCSD(T) in a triple-zeta basis, and MP2 in a quadruple-zeta one, in the DFT code (2 atoms): 3 s on 4 vCPUs (AMD EPYC).", "CCSD(T) in a triple-zeta basis, and MP2 in a quadruple-zeta one, in the DFT code, 2 runs (16 to 19 atoms): 30 to 147 s each on 16 vCPUs (AMD EPYC).", "search for the saddle point, with the learned potential OrbMol-v2 (35 atoms): 759 s on 4 vCPUs (Intel Xeon).", "PBE0-D3(BJ) saddle search and vibrations, in the DFT code (35 atoms): 92 s on 16 vCPUs (AMD EPYC)."]}